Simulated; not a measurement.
{"formula": "La2YSnN", "space_group": "P4/mmm", "property": "electric field gradients and quadrupole couplings", "method": {"name": "r²SCAN+rVV10", "program": "dft", "known_error": "In our tests on 74 crystals, 83 quadrupole couplings of various elements lay typically 10% from the measured ones, and within 25% four times in five, though small ones can be far off."}, "notes": ["The gradients are for atoms at rest. Vzz is the tensor's principal value of largest size. A coupling is the size of eQVzz/h, for the isotope's tabulated quadrupole moment Q (Stone, IAEA, INDC(NDS)-0833, 2021).", "Spin–orbit coupling is left out, which can move the gradients at and beside Sn. In our tests it moved some heavy elements' by next to nothing, and Bi's in Bi₂Se₃ by over half."], "caution": "Some of these results are doubtful; see the notes after them.", "structure": {"cell": {"a": 5.093, "c": 4.814}, "sites": [["La", "2e", 0, 0.5, 0.5], ["Y", "1a", 0, 0, 0], ["Sn", "1c", 0.5, 0.5, 0], ["N", "1b", 0, 0, 0.5]], "relaxed_in": "r²SCAN+rVV10", "starting_structure": "a calculated one from the Alexandria database"}, "values": {"sites": {"La": {"Vzz_1e21_V_per_m2": -24.9, "asymmetry": 0.01, "isotope": "139La", "quadrupole_coupling_size_MHz": 124, "highest_NQR_line_MHz": 26.6}, "Y": {"Vzz_1e21_V_per_m2": -20.5, "asymmetry": 0.0}, "Sn": {"Vzz_1e21_V_per_m2": -7.63, "asymmetry": 0.0}, "N": {"Vzz_1e21_V_per_m2": 0.94, "asymmetry": 0.0, "Vzz_axis": "along c (towards a neighbouring Y)", "isotope": "14N", "quadrupole_coupling_size_MHz": 0.464, "highest_NQR_line_MHz": 0.348}}}, "ground_state": {"method": "r²SCAN+rVV10", "program": "dft", "energy_above_hull_meV_per_atom": 98, "magnetic_order": "none"}, "notes_on_the_results": {"notes": ["By Löwdin's projections, N's p orbital along the axis of Vzz holds 1.38 electrons, and the two across it 1.38 each on average. These counts move charge from anions to cations, so they compare only between sites with like neighbours, and to about 0.03 electron. In our tests an imbalance of under 0.2 electron followed the gradient poorly.", "At La, Y and Sn, a coarser mesh of k-points may change the gradient by up to a quarter, or by 0.04 × 10²¹ V/m² where it is small."]}, "run_times": {"this_property": ["r²SCAN+rVV10 single point with electric field gradients (5 atoms, 3,168 k-points): 16 s on 16 vCPUs (AMD EPYC).", "r²SCAN+rVV10 single point with electric field gradients (5 atoms, 1,458 k-points): 19 s on 4 vCPUs (AMD EPYC).", "r²SCAN+rVV10 single point (5 atoms, 686 k-points): 19 s on 4 vCPUs (AMD EPYC).", "Together these used 6.8 vCPU-minutes."]}}